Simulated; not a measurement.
{"formula": "C12H20AuN3Se", "space_group": "P-1", "property": "Bader charges", "method": {"name": "r²SCAN+rVV10, with Bader's analysis of the density", "program": "our DFT code", "known_error": "In our tests on over 100 crystals, our DFT code's and VASP's mean charges of an element differed by 0.01 e in the median, and by about 0.3 e at most, in perchlorates, where our DFT code's match a calculation with all the electrons."}, "notes": ["Sites are numbered by element in the order of the structure's list, and are given only where an element's atoms differ by 0.05 e or more.", "A Bader charge is not an oxidation state: in a salt it's usually smaller, and in an alloy it also counts how the atoms share the space.", "Our own script averages the atoms' charges, and gives any maximum of the density on a bond between two like atoms of a non-metal or metalloid to those atoms.", "The values leave out spin–orbit coupling.", "The remaining notes are on the crystal's structure and ground state.", "In a crystal of molecules, the gap in r²SCAN+rVV10 was typically 35 to 45% narrower than by G₀W₀ in our tests."], "caution": "The crystal's structure or ground state is in some doubt; see the notes after the results.", "values": {"mean_charges_e": {"N": -1.3, "H": 0.04, "Au": 0.09, "C": 0.25, "Se": 0.11}, "charges_of_unlike_sites_e": {"H1": 0.02, "H2": 0.02, "H3": 0.03, "H4": 0.02, "H5": 0.02, "H6": 0.02, "H7": 0.03, "H8": 0.04, "H9": 0.16, "H10": 0.03, "H11": 0.03, "H12": 0.01, "H13": 0.02, "H14": 0.02, "H15": 0.02, "H16": 0.13, "H17": 0.04, "H18": 0.02, "H19": 0.03, "H20": 0.03, "C1": -0.03, "C2": 0.91, "C3": -0.04, "C4": 0.38, "C5": 0.36, "C6": 0.36, "C7": -0.03, "C8": -0.03, "C9": 0.38, "C10": -0.02, "C11": -0.02, "C12": 0.74}, "mean_basin_volumes_Å3": {"N": 15.4, "H": 6.5, "Au": 30.4, "C": 9.2, "Se": 30.8}}, "structure": {"cell": {"a": 7.39, "b": 8.968, "c": 10.801, "alpha": 88.3, "beta": 82.89, "gamma": 83.72}, "sites": [["N", "2i", 0.0653, 0.2424, 0.4466], ["N", "2i", 0.0638, 0.7264, 0.7228], ["N", "2i", 0.3318, 0.5873, 0.2469], ["H", "2i", -0.0234, 0.6917, 0.0391], ["H", "2i", 0.004, 0.7937, 0.3011], ["H", "2i", 0.0965, 0.4151, 0.0781], ["H", "2i", 0.0861, 0.3807, 0.667], ["H", "2i", 0.0337, 0.9773, 0.8601], ["H", "2i", 0.1236, -0.0191, 0.5814], ["H", "2i", 0.1783, 0.2232, 0.0609], ["H", "2i", 0.2206, 0.2286, 0.7301], ["H", "2i", 0.1459, 0.6278, 0.4321], ["H", "2i", 0.1802, 0.9043, 0.971], ["H", "2i", 0.3042, -0.0155, 0.4567], ["H", "2i", 0.269, 0.9206, 0.8122], ["H", "2i", 0.3424, 0.3985, 0.4769], ["H", "2i", 0.2503, 0.5102, 0.8522], ["H", "2i", 0.3478, 0.0086, 0.6119], ["H", "2i", 0.3072, 0.5886, 0.6463], ["H", "2i", 0.2949, 0.627, 0.971], ["H", "2i", 0.439, 0.2312, 0.4017], ["H", "2i", 0.3973, 0.6539, 0.8174], ["H", "2i", 0.4731, 0.2589, 0.5587], ["Au", "2i", 0.2759, 0.0518, 0.2365], ["C", "2i", 0.0589, 0.3054, 0.0562], ["C", "2i", 0.0869, 0.2053, 0.3242], ["C", "2i", 0.1198, 0.2593, 0.6656], ["C", "2i", 0.098, 0.6692, 0.5242], ["C", "2i", 0.1056, 0.7358, 0.8547], ["C", "2i", 0.2026, 0.203, 0.5369], ["C", "2i", 0.1491, 0.8948, 0.8755], ["C", "2i", 0.2467, 0.0333, 0.5464], ["C", "2i", 0.179, 0.6504, 0.6303], ["C", "2i", 0.2722, 0.6248, 0.8733], ["C", "2i", 0.375, 0.278, 0.4907], ["C", "2i", 0.3888, 0.6954, 0.2025], ["Se", "2i", 0.5119, 0.1418, 0.872]], "relaxed_in": "r²SCAN+rVV10", "starting_structure": "a measured one from the Crystallography Open Database"}, "ground_state": {"method": "r²SCAN+rVV10", "program": "our DFT code", "energy_above_hull_meV_per_atom": 143, "magnetic_order": "none"}, "notes_on_the_results": {"notes": ["The remaining notes are on the crystal's structure and ground state.", "The crystal's relaxation moved far from the starting structure.", "Its volume ends 8% smaller and its cell's b ends 9% shorter than in the measured structure from which it began. The calculation leaves out thermal and zero-point expansion."]}, "run_times": {"this_property": ["Our DFT code, r²SCAN+rVV10 single point with Bader charges (74 atoms, 60 k-points): 70 s on 16 vCPUs (Intel Xeon)."]}}